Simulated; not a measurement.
{"formula": "TaNiIrGa", "space_group": "I-4m2", "property": "electric field gradients and quadrupole couplings", "method": {"name": "r²SCAN", "program": "our DFT code", "known_error": "These runs use our DFT code's usual PAW data, as the ground state did."}, "notes": ["The gradients are for atoms at rest. Vzz is the tensor's principal value of largest size. A coupling is the size of eQVzz/h, for the isotope's tabulated quadrupole moment Q (Stone, IAEA, INDC(NDS)-0833, 2021).", "Spin–orbit coupling is left out, which can move the gradients at and beside Ta and Ir. In our tests it moved some heavy elements' by next to nothing, and Bi's in Bi₂Se₃ by over half.", "The gradients are those of the magnetic state, whose order, uneven filling of the orbitals or slight distortion can give a site a gradient or an asymmetry that the structure's symmetry forbids. Where it makes a site's atoms differ, the largest is given. An NQR line leaves out the hyperfine field of that order, which would split it.", "The remaining notes are on the crystal's structure and ground state.", "r²SCAN can give a metal moments that are too large, or that the real one lacks, and can choose the wrong order."], "caution": "Some of these results are doubtful; see the notes after them.", "values": {"sites": {"Ta": {"Vzz_1e21_V_per_m2": 1.29, "asymmetry": 0.0, "isotope": "181Ta", "quadrupole_coupling_size_MHz": 99.1, "highest_NQR_line_MHz": 21.2}, "Ni": {"Vzz_1e21_V_per_m2": -4.86, "asymmetry": 0.0, "isotope": "61Ni", "quadrupole_coupling_size_MHz": 19.0, "highest_NQR_line_MHz": 9.51}, "Ir": {"Vzz_1e21_V_per_m2": -4.63, "asymmetry": 0.0, "Vzz_axis": "along c", "isotope": "191Ir", "quadrupole_coupling_size_MHz": 91.3, "highest_NQR_line_MHz": 45.7}, "Ga": {"Vzz_1e21_V_per_m2": 4.99, "asymmetry": 0.0, "isotope": "69Ga", "quadrupole_coupling_size_MHz": 20.6, "highest_NQR_line_MHz": 10.3}}}, "structure": {"cell": {"a": 4.017, "c": 7.048}, "sites": [["Ta", "2a", 0, 0, 0], ["Ni", "2c", 0, 0.5, 0.25], ["Ir", "2d", 0, 0.5, 0.75], ["Ga", "2b", 0, 0, 0.5]], "relaxed_in": "r²SCAN", "starting_structure": "a calculated one from the Alexandria database"}, "ground_state": {"method": "r²SCAN", "program": "our DFT code", "energy_above_hull_meV_per_atom": 34, "magnetic_order": "ferromagnetic"}, "notes_on_the_results": {"notes": ["By Löwdin's projections in our DFT code, Ir's d orbitals hold 7.98 electrons, and dxy + dx²−y² − (dxz + dyz)/2 − dz² is −0.01, with z along the axis of Vzz. These counts move charge from anions to cations, so they compare only between sites with like neighbours, and to about 0.03 electron. A positive imbalance makes Vzz more positive, but uneven p orbitals, which aren't counted, often outweigh it.", "The gradient at Ir is less sure than the known error says.", "The gradient at Ni is less sure than the known error says. In our repeats of gradients over 0.3 × 10²¹ V/m² that passed our other checks, our DFT code's and VASP's sizes differed by over a quarter at 17 of 48 sites of Ni, against 4% of the sites of most other elements.", "At Ta, Ni and Ga, a coarser mesh of k-points may change the gradient by up to a quarter, or by 0.04 × 10²¹ V/m² where it is small."]}, "run_times": {"this_property": ["Our DFT code, r²SCAN single point with electric field gradients (4 atoms, 18,000 k-points, spin-polarised): 86 s on 16 vCPUs (Intel Xeon).", "Our DFT code, r²SCAN single point with electric field gradients on a coarser k-mesh as a check (4 atoms, 6,400 k-points, spin-polarised): 4.3 min on 4 vCPUs (Intel Xeon).", "Our DFT code, r²SCAN single point (4 atoms, 3,888 k-points, spin-polarised): 1.9 min on 4 vCPUs (AMD EPYC).", "Together these used 48 vCPU-minutes."]}}